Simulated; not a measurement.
{"formula": "PtAu2Sn3", "space_group": "R-3c", "property": "Bader charges", "method": {"name": "r²SCAN, with Bader's analysis of the density", "program": "our DFT code", "known_error": "In our tests on over 100 crystals, our DFT code's and VASP's mean charges of an element differed by 0.01 e in the median, and by about 0.3 e at most, in perchlorates, where our DFT code's match a calculation with all the electrons."}, "notes": ["A Bader charge is not an oxidation state: in a salt it's usually smaller, and in an alloy it also counts how the atoms share the space.", "Our own script averages the atoms' charges, and gives any maximum of the density on a bond between two like atoms of a non-metal or metalloid to those atoms.", "Electrons between the atoms, as in an electride, count as an atom's unless the density has a maximum there.", "The values leave out spin–orbit coupling."], "structure": {"cell": {"a": 7.343, "c": 16.856}, "sites": [["Pt", "6b", 0, 0, 0], ["Au", "12c", 0, 0, 0.1687], ["Sn", "18e", 0.3447, 0, 0.25]], "relaxed_in": "r²SCAN", "starting_structure": "a calculated one from the Alexandria database"}, "values": {"mean_charges_e": {"Pt": -0.92, "Au": -0.7, "Sn": 0.77}, "mean_basin_volumes_Å3": {"Pt": 23.4, "Au": 23.0, "Sn": 20.6}}, "ground_state": {"method": "r²SCAN", "program": "our DFT code", "energy_above_hull_meV_per_atom": 19, "magnetic_order": "none"}, "run_times": {"this_property": ["Our DFT code, r²SCAN single point with Bader charges (12 atoms, 7×7×7 k-mesh): 31 s on 4 vCPUs (Intel Xeon)."]}}